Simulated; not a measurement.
{"formula": "Y2MgSnO6", "space_group": "R3", "property": "elastic stiffness", "method": {"name": "r²SCAN, from the stresses under strains of about 1% with the atoms relaxed, at 0 K", "program": "dft", "known_error": "In our tests of r²SCAN on semiconductors and insulators without moments, the bulk modulus was typically 6% from the measured one (167 crystals), and the shear modulus 4%, mostly too high (57)."}, "notes": ["The constants are the independent ones, in Voigt's notation, with x along a and y in the plane of a and b.", "The first three moduli are a polycrystal's, as Hill's means of Reuss's and Voigt's bounds, and they give the sound speeds and the Debye temperature. The hydrostatic bulk modulus is a single crystal's, in the limit of zero pressure. The minimum conductivity is Cahill's estimate of what vibrations alone would carry in the same solid fully disordered, at high temperature, and isn't the crystal's.", "An elastically stable crystal can still have unstable vibrations.", "The values leave out spin–orbit coupling.", "The remaining notes are on the crystal's structure and ground state.", "The gap in r²SCAN is typically 20 to 30% too narrow, by our tests."], "structure": {"cell": {"a": 5.532, "c": 14.169}, "sites": [["Y", "3a", 0, 0, 0], ["Y", "3a", 0, 0, 0.5001], ["Mg", "3a", 0, 0, 0.2222], ["Sn", "3a", 0, 0, 0.7188], ["O", "9b", 0.0628, 0.3497, 0.7886], ["O", "9b", 0.0645, 0.7068, 0.2894]], "relaxed_in": "r²SCAN", "starting_structure": "a calculated one from the Alexandria database"}, "values": {"bulk_modulus_GPa": 132, "shear_modulus_GPa": 69.9, "young_modulus_GPa": 178, "poisson_ratio": 0.28, "elastically_stable": true, "elastic_constants_GPa": {"C11": 274, "C12": 131, "C13": 72.7, "C33": 158, "C44": 70.4, "C14": 6.5, "C15": 2.2}, "density_g_per_cm3": 5.53, "hydrostatic_bulk_modulus_GPa": 124, "bulk_modulus_bounds_GPa": [124, 140], "shear_modulus_bounds_GPa": [68.8, 71.0], "universal_anisotropy_index": 0.29, "bulk_over_shear_modulus": 1.89, "young_moduli_along_x_y_z_GPa": [199, 199, 132], "linear_compressibilities_along_x_y_z_per_TPa": [1.6, 1.6, 4.86], "longitudinal_sound_speed_km_per_s": 6.38, "transverse_sound_speed_km_per_s": 3.56, "mean_sound_speed_km_per_s": 3.96, "debye_temperature_K": 508, "minimum_lattice_thermal_conductivity_W_per_m_K": 1.4}, "ground_state": {"method": "r²SCAN", "program": "dft", "energy_above_hull_meV_per_atom": 67, "magnetic_order": "none"}, "run_times": {"this_property": ["r²SCAN relaxation in a fixed cell for the elastic constants, 5 runs (10 atoms, 162 k-points): from 10 s (3 steps) to 19 s (5 steps) on 16 vCPUs (AMD EPYC), summing to 76 s."]}}